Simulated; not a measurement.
{"formula": "BaTeO3", "space_group": "P2_1/m", "property": "point defect", "of": {"defect": "interstitial Te"}, "method": {"name": "r²SCAN supercell at one k-point, searched from several starting structures in PBEsol, corrected for its size, and set against HSE06's band edges", "program": "VASP 6.6.1, with our DFT code for the band edges and the permittivity, and pydefect 0.10.1 for the correction", "known_error": "This sort of defect wasn't checked systematically, but donors' levels deeper than 0.1 eV were 0.4 eV from measured ones on average, and anion vacancies' 0.6 eV; formation energies were 0.5 eV off for Schottky and Frenkel pairs, nearly all in halides, and a like calculation of neutral oxygen vacancies was 0.8 eV off."}, "notes": ["Charges from +4 to −2 were calculated, in a supercell of 60 atoms whose images lie 11.2 Å apart. There, at one mean-value k-point, away from Γ, VASP relaxed 23 defect structures with PBEsol, and then, with r²SCAN, the best at each charge that the defect held. A relaxation stops, often at its first step in the second functional, once it is predicted to gain under 4 meV more in the first or 8 meV in the second, and that gain is counted. One that runs out of steps may have up to 50 meV left. The size correction (after Kumagai and Oba) uses a static permittivity of 8.9 to 19.6 by axis.", "Each charge's spin was chosen in PBEsol, at a k-point that splits degenerate levels, so a higher one may be the true one. Only its likeliest places were calculated, so a lower one may have been missed. Only the nearest neighbours are listed, so longer bonds may be left out.", "The remaining notes are on the crystal's structure and ground state.", "The gap in r²SCAN is typically 20 to 30% too narrow, by our tests."], "caution": "Some of these results are doubtful; see the notes after them.", "structure": {"cell": {"a": 4.638, "b": 5.937, "c": 7.102, "beta": 106.33}, "sites": [["Ba", "2e", 0.1608, 0.25, 0.3107], ["Te", "2e", 0.4292, 0.25, 0.8505], ["O", "2e", 0.8453, 0.25, 0.8872], ["O", "4f", 0.3223, 0.0123, 0.672]], "relaxed_in": "r²SCAN", "starting_structure": "a measured one from the Crystallography Open Database"}, "values": {"stable_charges": null, "transition_levels": null, "formation_energy_with_fermi_level_at_valence_band_top_eV": null, "formation_energy_with_fermi_level_in_mid_gap_eV": null}, "ground_state": {"method": "r²SCAN", "program": "our DFT code", "energy_above_hull_meV_per_atom": 0, "magnetic_order": "none"}, "notes_on_the_results": {"notes": ["The band edges are HSE06's, by our DFT code, 3.9 eV apart. Aligned by the mean electrostatic potential, HSE06's valence-band top lies 0.53 eV below r²SCAN's, and its conduction-band bottom 0.23 eV above r²SCAN's, whose gap is 3.13 eV with the supercell's settings. These values leave out spin–orbit coupling, which hardly changes the ground state's gap. Unless it is said below, a deep level stays put while those edges move, so its depth changes by that edge's shift.", "The defect's levels aren't settled, since at a charge of 0 the whole cell rearranged. Started from the same rearrangement, the perfect supercell gains nothing that matters in PBEsol, so the rearrangement is the defect's own, and reaches too far for this cell.", "The study goes on without counting those runs of the defect, so none of the numbers below is settled. As the Fermi level rises through the gap, the defect's charge goes from +4 to +2, then 0, then −2. (+4/+2) lies 1.33 eV above the valence-band top and 2.56 eV below the conduction-band bottom. It takes more than one electron at once (negative U), and there the charge +3 lies 0.29 eV higher. (+2/0) lies 1.76 eV above the valence-band top and 2.13 eV below the conduction-band bottom. It takes more than one electron at once (negative U), and there the charge +1 lies 0.14 eV higher. (0/−2) lies 3.10 eV above the valence-band top and 0.79 eV below the conduction-band bottom. It takes more than one electron at once (negative U), and there the charge −1 lies 0.42 eV higher.", "At a charge of +4, it has 3 O at 1.85 to 2.02 Å, and 2 O atoms have moved 1.1 to 1.3 Å towards it. At a charge of +2, it has 2 O at 1.99 to 2.01 Å, and one O atom has moved 1.3 Å towards it. At a charge of 0, it has 1 O at 2.01 Å, and 2 O atoms have moved 1.1 to 1.2 Å off their sites. At a charge of −2, it has 2 Te at 2.71 to 2.92 Å, 3 O at 2.93 to 3.13 Å and 4 Ba at 3.19 to 3.68 Å, and one O atom has moved 1.9 Å away from it.", "Formation energy, not settled: 3.37 eV with the Fermi level in mid-gap (−2.82 eV at the valence-band top and 1.78 eV at the conduction-band bottom), under the conditions of growth that favour the defect most, with a chemical potential, counted from the element at 0 K, of 0.00 eV for Te, in equilibrium with elemental Te. Under the conditions that favour it least, it costs 1.26 eV more. Where the energy is below zero, the defect would form until it had moved the Fermi level.", "At a charge of +2 the defect can capture an electron from the conduction-band bottom, which frees 1.99 eV. Its luminescence isn't settled, since its levels aren't, so these numbers are only for information. The atoms then move, by 8.1 amu^½ Å in mass-weighted distance, and give 1.60 eV to phonons, so the emission peaks at 0.39 eV. Of that relaxation, 0.34 eV is the correction for the cell's size, mostly for the ions' polarisation beyond it. The motion and its forces are only those within the cell. By the forces that set off that motion, the phonons' mean energy is 20 meV, and so the Huang–Rhys factor is 78. That makes the band 0.43 eV wide at half its height in the cold, and 0.69 eV at 300 K. The two states' parabolas cross 0.02 eV up, which is the classical barrier to capture without light. Any error in HSE06's gap passes into these energies. This capture is at the level (+2/+1), 1.91 eV above the valence-band top and 1.99 eV below the conduction-band bottom. That isn't among the levels above, since the state at a charge of +1 misses being stable by 0.14 eV where it comes nearest. In that state, with one unpaired electron and 53% of the atoms' spin on one Te, it has 1 O at 1.97 Å, and 3 O atoms have moved 0.7 to 0.9 Å away from it.", "At a charge of +4, +3, +1 and 0 at least one starting structure didn't settle, or rearranged the whole cell, and is left out. The search stops at a charge of +4, though the defect has more electrons to lose. So a level may be missing, and the formation energy too high where the Fermi level is low.", "These further numbers aren't settled. Another state at a charge of 0 isn't counted, since the whole cell rearranged. If it is counted, then by r²SCAN's own states, at +4, +3, +2, +1, 0, −1 and −2, (+2/0) lies 1.60 eV above the valence-band top, and (0/−2) lies 0.63 eV below the conduction-band bottom. The formation energy in mid-gap is then 3.04 eV, under the conditions of growth that favour the defect most."]}, "run_times": {"this_property": ["Our DFT code, r²SCAN single point (10 atoms, 48 k-points): 10 s on 4 vCPUs (Intel Xeon 6975P-C).", "Our DFT code, HSE06 single point with band energies (10 atoms, 36 k-points, bands at 4 k-points): 57 s on 16 vCPUs (AMD EPYC).", "Our DFT code, r²SCAN single point with band energies (10 atoms, 108 k-points, bands at 4 k-points): 12 s on 4 vCPUs (AMD EPYC).", "Our DFT code, r²SCAN DFPT Γ-point phonons, permittivity and Born charges with their ground state (10 atoms, 48 k-points, further k-points of its own for the field's response): 4.5 min on 4 vCPUs (AMD EPYC 7R43).", "Our DFT code, r²SCAN DFPT Γ-point phonons with their ground state (10 atoms, 200 k-points): 18 s on 16 vCPUs (AMD EPYC 9R45).", "pydefect, finite-size charge corrections, 26 runs: 2 to 4 s each on 4 vCPUs, summing to 68 s.", "Its runs, timed or not, include those on the perfect crystal, and any on an element, but not those behind its hull of competing phases."]}}